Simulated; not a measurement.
{"film": "amorphous In–W–Zn oxide (In:W:Zn = 3:1:2)", "defect": "one added H", "series": "Added H atoms in amorphous In–W–Zn oxide (In:W:Zn = 3:1:2), from site to site", "method": "Plane-wave PAW DFT in our DFT code, at the one k-point (¼, ¼, ¼) and at the film's own fixed lattice. r²SCAN found the structures, with the middle of a smooth cutoff at 330 eV in the searches and then at 540 eV. HSE06, DD-PBE0 and HISS are single points at those structures, at 510 eV. DD-PBE0 has 1/ε∞ = 0.254 of exact exchange, by the film's calculated ε∞, and HISS is a double range-separated hybrid. An even number of electrons was relaxed without spin, and then tested for a lower magnetic state in r²SCAN, but in the hybrids' single points only at saddles with a narrow gap, and where W has about a fifth or more of r²SCAN's highest filled level. \"HSE06, relaxed\" is no single point, but has each structure converged again in HSE06. At each charge DFT relaxed starting structures about the site, and for a full shell that stayed there a learned potential proposed more. The lowest form at the site was taken, which needn't be the lowest in the cell. Where hops were searched, it then settled, step by step, into any lower minimum that it reaches with its electrons kept, either over less than 0.2 eV or, if that minimum is no hop away, by a way no higher than its lowest hop. Values are for the settled form unless they say otherwise. No search was made for single electrons on one or two W ions, which r²SCAN may not hold. H was searched throughout one sphere, of radius 3.5 Å about an O, so its forms lie at different places. At +1 it's a hydroxyl. At −1 it was searched as H⁻ on metal, and separately as a hydroxyl beside two electrons that metals trap within 4.2 Å of the H, and a level takes the lower of those in each method unless it says otherwise. That second search mostly began by drawing two metals together as the O between them made way, or by making room for a lone pair on any Sn, Sb or Ge. It had no learned potential, hops or settling, so how fast its form arises is unknown, and charge 0 wasn't started from it. A formation energy has the Fermi level at the conduction edge, counts O from ½O₂ and H from ½H₂ at rest, and has Kumagai and Oba's correction for a charge's images. A level (q/q′) is the Fermi level at which those charges tie. Levels are counted from the same method's conduction edge in the perfect cell, with its atoms at rest, so a negative one is in the gap and a positive one in the band. That edge is at Γ, from a 2×2×2 mesh. Electrons that spread over more than a quarter of the atoms are the band's, and give no value. Atoms' shares and charges, lengths and harmonic wavenumbers are r²SCAN's. A free energy adds the ideal gas and three modes for each atom that comes or goes, and no other change in the film's vibrations or edges. To see whether the glass itself had relaxed, each full shell's form was undone, with any missing O put back in the best of up to 25 holes. A form one hop away wasn't, and may include such a gain. It's the end of one of the lowest few hops, and others may end lower. A metal counts as bonded to O and to H within 2.65 and 2.45 Å for In, 2.55 and 2.25 Å for W and 2.5 and 2.25 Å for Zn. A bond to O is broken or made if it passes that by 0.15 Å on both sides. Coordinates are in Å from the O, the vacant site, the H or the middle of two H.", "film's_making": "The film is modelled by 6 cubic and periodic cells of 155 atoms, with no surface and no hydrogen of their own. They're fully oxidised (In at +3, W at +6, Zn at +2), so no cation dopes them, and they have no carriers. A learned potential cooled each from a melt, at 30 K/ps from 1,900 to 700 K, at no pressure. Its cations began mixed at random, and cells so small can't show whether they would separate. r²SCAN relaxed the cells to zero pressure, though a cube keeps a shear stress, mostly of 1 to 2 GPa, and aged them: it put a vacancy (neutral, and +2) or a proton at each O, or a hydride beside each metal atom, relaxed, undid that and relaxed again, and kept forms that were over 0.04 eV lower with no O–O or metal–metal bond. A wider search can still find lower ones. A sputtered or ALD film isn't made so, and its structure may differ.", "known_errors": "A random sample of defects was repeated, across some tens of amorphous oxides of In or Sn with various other cations. At the same structures, 34 r²SCAN levels differed in VASP by 0.03 eV, and 70 formation energies by 0.05 (root mean squares; 2 and 4% of the gap). From each method's conduction edge, 136 levels lay on average 0.53 eV higher in r²SCAN than in the RPA with G₀W₀'s edge, and 0.38 higher in HSE06 (20 and 14% of G₀W₀'s gap). DD-PBE0's and HISS's differed from the RPA's by 2 and 4% of it (root mean squares), though their gaps are 19 and 23% wider. None of those was a one-electron level, or that of a hydroxyl's own search. At 16 sites in ten oxides with other cations than In, Ga and Zn, about 50% more starts were added to r²SCAN's search for a hydroxyl at −1. Fourteen kept their energy within 0.05 eV. One came out 0.09 eV higher, and one 0.74 lower, which lowers its level by about a third of r²SCAN's gap. The following tests are of the same methods in amorphous In–Ga–Zn oxides. At 34 sites r²SCAN's search was repeated with twice the effort and another seed. Of their 60 forms, 49 kept their energy within 0.05 eV. Seven came out lower, by up to 0.4 eV (about 30% of r²SCAN's gap), and four higher, by up to 0.75. Forms in five compositions were relaxed again in cells eight times as large, in r²SCAN at the lower cutoff and with no new search. Some bare vacancies then gave their electrons to the band, and fell by 0.4 to 1.5 eV (30% of r²SCAN's gap or more), so the small cell can hold forms that a film wouldn't. They were all three neutral ones whose filled level lay within 0.3 eV of the conduction edge, three of 13 from there to 0.7, and seven of nine at +1 within 0.6, but none of 13 deeper forms. With electrons kept at the defect, 39 levels moved by 0.05 eV (root mean square; 4% of that gap), and 81 formation energies by 0.06, but 20 others, in which more than five atoms move over 0.5 Å, by 0.18 (15%). Those tests were made before the hydroxyl was searched at −1. With about twice the starts its energy stayed within 0.05 eV at 17 of 24 sites, fell at six, by up to 0.3 eV (about 25% of r²SCAN's gap), and rose at one, by 0.4. A site then also starts from the whole cell's other minima, which lowered about one in eight, by a median of 0.3 eV and up to 1.2. Others may be missed by as much. In cells eight times as large, 20 forms with two electrons trapped beside one H were relaxed again too. Five of the nine whose filled level lay over r²SCAN's conduction edge or within 0.3 eV of it gave them to the band, but none of 11 deeper ones. With their electrons kept, their levels moved by 0.05 eV (root mean square; 3% of r²SCAN's gap). With the hydroxyl, 13 r²SCAN levels differed in VASP by 0.02 eV (2% of the gap), and 11 lay on average 0.57 eV over the RPA's, HSE06's 0.36 over, DD-PBE0's 0.04 under and HISS's 0.06 over (19, 12, 1 and 2% of G₀W₀'s gap). The correction for images puts its whole charge at the H, which by a model of two point charges lowers its level by about 0.02 eV.", "lab_check": "Nothing that this method gives for defects in this film has been checked against measurements. Against six measured amorphous oxides with Sn or Mg, HSE06's gaps were on average 31% too narrow, and HISS's and DD-PBE0's 12 and 15% off (root mean squares). What follows is of the same method in oxides of In, Ga and Zn alone. We found no measured thermodynamic level or formation energy of this defect in an amorphous film, so those and their trends with composition are unchecked. r²SCAN and HSE06 make H a shallow donor in crystalline ZnO, In₂O₃ and β-Ga₂O₃, as H or muonium is observed to be, while DD-PBE0 and HISS put its (+1/−1) level 0.3 eV under β-Ga₂O₃'s conduction edge. In dense amorphous InGaZnO₄ each method makes the lowest H⁺ stabler than the lowest H⁻ up to the conduction edge, in all eight cells, and in HSE06 no neutral atom was stable at any of 58 sites, as measured carriers and muons imply. A hydroxyl beside two trapped electrons, which was searched after that check, is stabler than the cell's lowest H⁺ at the edge in one of them in DD-PBE0 and HISS, and in none in r²SCAN or HSE06. With no bar set, H⁻'s filled level there (at the 50 or so sites where it stood out from the valence band) was on average 27% shallower in HSE06 than a measured state that grows with H but may be OH's, and 3 to 6% deeper in HISS and DD-PBE0. Five of hydrogen's harmonic wavenumbers in crystalline ZnO and In₂O₃ were 5.3% from measured ones in r²SCAN (root mean square, with the stretches' anharmonicity taken out), which just misses our bar of 5%. HSE06's gap of amorphous InGaZnO₄ is 21% under measured ones, and DD-PBE0's and HISS's are 8 to 9% over.", "cell": {"atoms": "In30 W10 Zn20 O95", "side_Å": 12.66, "film's_density_g/cm³": 6.67}, "site": "cell 4, site 153, an O that was chosen at random, apart from its cell's others, but its defect then led to a lower form of the cell, in which it needn't be a typical one", "cell's_gap_eV": {"r²SCAN": 1.63, "HSE06": 2.68, "DD-PBE0": 3.43, "HISS": 3.58, "HSE06, relaxed": 2.74}, "calculated_static_permittivity_in_the_correction": 18.7, "charges": [{"charge": "+1", "starting_structures": "59, of which 9 went to another place or bonding", "hydrogen_is": "a hydroxyl", "hydrogen": [{"nearest_O_Å": 0.97, "next_O_Å": 1.87, "between_those_O_Å": 2.72, "nearest_O's_metals": "In at 2.10 Å (5 O), In at 2.20 Å (6 O), In at 2.45 Å (7 O)", "Bader_charge_e": 0.61}], "from_the_chosen_site_Å": 4.75, "film's_change": {"furthest_move": "Zn by 0.70 Å", "move_over_0.5_Å": "1 Zn and 1 O", "bonds_broken": "1 In–O and 1 Zn–O", "bonds_made": "1 In–O and 1 Zn–O"}, "atoms_within_3.5_Å_xyz": "H 0.00 0.00 0.00; O -0.11 0.46 0.85; O 0.28 -1.68 -0.78; O 1.71 1.03 -1.04; In -2.16 0.75 1.24; In 1.66 1.75 1.00; O 2.39 -0.34 1.29; In 2.47 -0.98 -0.86; In 0.73 -1.11 2.53; O -1.00 -2.16 1.85; O 0.02 0.21 -3.01; O -2.67 1.24 -0.82; O -2.98 -1.09 0.45; W 0.93 1.73 -2.64; W -0.63 -3.14 -1.14; O -1.28 0.32 3.13", "H's_wavenumbers_cm⁻¹": [3639, 1030, 622], "formation_energy_eV": {"r²SCAN": -0.87, "HSE06": -0.67, "DD-PBE0": -0.33, "HISS": -0.34, "HSE06, relaxed": -0.64}, "of_which_the_images'_correction_in_r²SCAN_eV": 0.07, "to_add_for_a_free_energy_eV": {"for its H, against 0.05 bar of H₂": {"100 °C": 0.44}}}, {"charge": "0", "searched_without": "any start from the hydroxyl beside trapped electrons, which with one electron may be a form too, and the lowest", "starting_structures": "2, of which 1 trapped their charge elsewhere in the film and 1 gave electrons to the conduction band", "no_form": "r²SCAN found none here, and the hybrids weren't tried."}, {"charge": "−1", "searched_as": "H⁻ on metal", "starting_structures": "46, of which 10 went to another place or bonding and 4 gave electrons to the conduction band", "hydrogen_is": "H on metal", "hydrogen": [{"nearest_O_Å": 2.405, "its_metals": "In at 1.96 Å (6 O), W at 2.03 Å (5 O)", "Bader_charge_e": -0.52}], "from_the_chosen_site_Å": 1.91, "film's_change": {"furthest_move": "O by 0.55 Å", "move_over_0.5_Å": "1 O"}, "atoms_within_3.5_Å_xyz": "H 0.00 0.00 0.00; In -1.05 0.76 -1.47; W 1.13 1.45 0.85; O 2.15 0.93 -0.55; O -0.50 1.25 1.99; O -0.09 2.45 -0.27; O -1.65 -1.63 -0.97; In -2.18 -0.06 1.65; O 0.73 0.34 -2.64; O 1.79 0.19 2.15; O -2.68 0.84 -0.09; O -1.03 -1.66 2.19; O 1.52 -2.00 -1.61; In -0.73 -2.85 0.54; O 1.42 -2.47 1.09; W 2.40 -0.52 -2.05; Zn 0.62 -1.08 3.06", "H's_wavenumbers_cm⁻¹": [1228, 1122, 935], "highest_filled_Kohn–Sham_level_with_over_8%_on_H,_where_near_or_over_the_valence_edge_eV": {"r²SCAN": -1.9, "HSE06": -2.82, "DD-PBE0": -3.57, "HISS": -3.68, "HSE06, relaxed": -2.82}, "formation_energy_eV": {"r²SCAN": 0.5, "HSE06": 0.34, "DD-PBE0": -0.01, "HISS": -0.04, "HSE06, relaxed": 0.32}, "of_which_the_images'_correction_in_r²SCAN_eV": 0.07, "to_add_for_a_free_energy_eV": {"for its H, against 0.05 bar of H₂": {"100 °C": 0.32, "250 °C": 0.45}}}, {"charge": "−1", "searched_as": "a hydroxyl beside two trapped electrons", "starting_structures": "93, of which 17 went to another place or bonding, 24 gave electrons to the conduction band and 6 trapped their charge elsewhere in the film", "hydrogen_is": "a hydroxyl", "hydrogen": [{"nearest_O_Å": 0.99, "next_O_Å": 1.73, "between_those_O_Å": 2.7, "nearest_O's_metals": "W at 2.04 Å (6 O), In at 2.34 Å (6 O)", "Bader_charge_e": 0.62}], "trapped_electrons": {"of_the_highest_filled_level": "In with 4 O has 27% (and gains 0.78 e), In with 5 O has 10% (and gains 0.27 e)", "closest_of_those_metals": "In–In at 3.08 Å, against 3.73 in the perfect film"}, "from_the_chosen_site_Å": 3.27, "film's_change": {"furthest_move": "O by 2.99 Å", "move_over_0.5_Å": "4 O and 1 In", "bonds_broken": "4 In–O and 1 W–O", "bonds_made": "3 In–O and 2 W–O"}, "atoms_within_3.5_Å_xyz": "H 0.00 0.00 0.00; O 0.21 -0.71 0.66; O 0.00 1.16 -1.28; O -1.81 -1.33 -0.90; In 2.45 -0.07 0.80; W -0.62 -2.50 0.16; O 1.70 1.91 0.63; In -2.79 0.41 -0.30; Zn 1.21 -0.80 -2.45; O 0.61 -2.69 -1.18; W 0.99 2.67 -0.98; O 2.67 -0.62 -1.29; O -2.48 2.23 0.62; O -2.74 -0.01 2.14", "H's_wavenumbers_cm⁻¹": [3212, 1127, 830], "trapped_electrons'_Kohn–Sham_level_eV": {"r²SCAN": -0.55, "HSE06": -1.05, "DD-PBE0": -1.74, "HISS": -1.42, "HSE06, relaxed": -1.35}, "formation_energy_eV": {"r²SCAN": -0.16, "HSE06": -0.33, "DD-PBE0": -0.66, "HISS": -0.5, "HSE06, relaxed": -0.38}, "of_which_the_images'_correction_in_r²SCAN_eV": 0.02, "to_add_for_a_free_energy_eV": {"for its H, against 0.05 bar of H₂": {"100 °C": 0.44}}, "relaxed_at_+1,_in_r²SCAN_at_the_lower_cutoff": {"over_the_form_given_at_+1_eV": 0.62, "film's_furthest_atom_from_its_first_place_Å": 2.93}}], "level_(+1/−1)_from_the_conduction_edge_eV": {"r²SCAN": 0.35, "HSE06": 0.17, "DD-PBE0": -0.17, "HISS": -0.08, "HSE06, relaxed": 0.13}, "that_level_with_each_form_at_−1_eV": {"searched as H⁻ on metal": {"r²SCAN": 0.68, "HSE06": 0.5, "DD-PBE0": 0.16, "HISS": 0.15, "HSE06, relaxed": 0.48}, "searched as a hydroxyl beside two trapped electrons": {"r²SCAN": 0.35, "HSE06": 0.17, "DD-PBE0": -0.17, "HISS": -0.08, "HSE06, relaxed": 0.13}}, "stable_charge_at_the_conduction_edge,_before_any_hop": {"r²SCAN": "+1", "HSE06": "+1", "DD-PBE0": "−1", "HISS": "−1", "HSE06, relaxed": "+1"}, "those_methods_agree_on_it": false, "notes": ["Adding this defect and undoing it lowered the cell by 0.30 eV in r²SCAN, so the search began again from the lower cell, in which the chosen O may have moved, and all values are counted from that.", "At charge +1, it settled outside the places or the bonding that were searched, and the values are for where it went.", "In the second form at −1, the film doesn't go back once the defect is undone, but in r²SCAN stays 0.12 eV over where it began."], "note_on_the_runs": "A run of rough relaxations has up to four, with the time of all and the steps of the longest.", "run_times": ["rough r²SCAN relaxations of a search, in our DFT code, 90 runs (155 to 156 atoms): 57 to 2,445 s each on 4 vCPUs (AMD EPYC, Intel Xeon).", "relaxations with a learned potential, and not DFT, 4 runs (156 atoms): 4 to 7 s each on one shared H100.", "r²SCAN relaxation and single point, in our DFT code, 8 runs (155 to 156 atoms): 195 to 405 s each on 8 vCPUs (AMD EPYC, Intel Xeon).", "single points in HSE06, DD-PBE0, HISS, with the search for lower states, in our DFT code, 3 runs (155 to 156 atoms): 45 to 68 s each on one H100.", "HSE06 relaxation and single point, in our DFT code, 3 runs (156 atoms): 29 to 35 s each on one H100.", "r²SCAN force constants by finite differences, in our DFT code, 3 runs (156 atoms): 344 to 457 s each on 8 vCPUs (AMD EPYC, Intel Xeon).", "single points in HSE06, DD-PBE0, HISS, with the search for lower states, in our DFT code (156 atoms): 990 s on 16 vCPUs (Intel Xeon).", "the molecule H₂ in each method, in our DFT code (2 atoms): 42 s on one H200.", "HSE06 relaxation and single point, in our DFT code (155 atoms): 1,365 s on 16 vCPUs (Intel Xeon).", "single points in r²SCAN, HSE06, DD-PBE0, HISS, with the search for lower states, in our DFT code (155 atoms): 4,343 s on 32 vCPUs (Intel Xeon).", "single points in HSE06, with the search for lower states, in our DFT code (155 atoms): 37 s on one H100."]}